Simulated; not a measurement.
{"property": "core-level binding energies and their shifts (XPS)", "surface": "bare Ir(111)", "species": "What this step leaves on the surface.", "step": "Dissociative adsorption, on bare Ir(111): TiCl₄ dissociates at its bond to Cl", "equation": "TiCl₄ → TiCl₃* + Cl*", "notation": "A star marks what is bound to the surface.", "molecules": ["TiCl₄, titanium tetrachloride"], "structure_from": "r²SCAN+rVV10 in our DFT code relaxed it, after a search with a learned potential. In that functional the step's energy is -2.26 eV, where a negative one is downhill. That doesn't show that the step occurs, and the product may have lower forms.", "series": ["Core levels after a step on several surfaces: TiCl₄ dissociates at its bond to Cl, changing the surface", "Core levels after a step on bare Ir(111): MCl₄ dissociates at its bond to Cl, changing the central atom M", "Core levels after a step on bare Ir(111): TiL₄ dissociates at its bond to L, changing the ligand L", "Core levels after a step on bare Ir(111): TiCl₄ loses one Cl after another, the first as it arrives from the gas, changing the number of ligands already lost"], "slab": "The slab was cut from the bulk crystal, with 4 atomic layers. The lowest 2 are held at the bulk's places. Here its cell has 64 Ir, Ti and 4 Cl in all, on 1.02 nm², which makes 0.98 of the added species per nm².", "definition": "A binding energy is the energy that takes one electron out of that atom's core shell, with the other electrons relaxed and the nuclei held, as in the main line of an X-ray photoelectron spectrum (XPS). It counts from the Fermi level. For a shift from a gas, the clean face's work function is added. A shift is this line less the other, so that a positive one is a higher binding energy. Its initial-state part is the change in the depth of the shell's Kohn–Sham level without a hole, and its final-state part is the rest, which is negative where the hole is better screened. Satellites, multiplets and vibrations are left out.", "method": "Plane-wave PAW DFT in VASP 6.6.1, in r²SCAN, RPBE and PBEsol, all on that one structure, with a cutoff of 450 eV, real-space projectors, Gaussian smearing of 0.15 eV, a shifted 3×3 mesh, and the Coulomb kernel cut off across the vacuum. The PAW files are Ir, Ti_sv and Cl_GW. Each energy is the difference of two self-consistent total energies, with and without the hole (ΔSCF). The hole is spherical and has no spin, and the rest of the core is frozen. The runs have no spin. The electron goes to the Fermi level. Our own classical correction, for a charge and its mirror image with the calculated dipole, takes out the repulsion of the hole's periodic images. Charges are Bader's, from critic2, and count the hole's own. They're only a rough guide to a shift, since a hole makes its atom's basin swell, and the border between two atoms of one element moves easily. So a species' gain of Bader electrons overstates what the hole draws from the slab, most of all where its atom is bonded to the surface. A bond here is a distance within about 0.4 Å of the sum of two covalent radii.", "scale": "The calculation gives only differences, so each functional is made to match one measured line of each element, which no shift depends on: Ti 2p3/2 at 453.8 eV from the Fermi level in titanium (as given by the X-Ray Data Booklet); Cl 2p3/2 at 207.39 eV in HCl gas (as given by Beach, 1985); Ir 4f7/2 at 60.8 eV from the Fermi level in iridium (as given by the X-Ray Data Booklet).", "known_errors": "Our lab check was on faces of metals, clean and with atoms or small molecules. r²SCAN missed 19 measured shifts of the substrate's own top atoms by 0.07 eV on average, or 20% of their mean size (RPBE by 0.06 eV and PBEsol by 0.06 eV), and by 0.1 at most, and had the right sign in 15 of the 15 of 0.2 eV or more. It missed 34 binding energies by 0.20 eV on average, or 0.05% (RPBE by 0.26 eV and PBEsol by 0.27 eV), and by 0.7 at most. In a change of those from one species or surface to another it missed by 0.29 eV, or 23% of the changes' mean size. That met our own marks. It had no case like this one, with such a species on this sort of substrate, so these values' errors may be larger. A transition metal's own line in a compound is less sure: r²SCAN missed 6 measured shifts of Ti, Cr, Fe and Co between gases by 0.45 eV on average, or 18% (HSE06 by 0.30 eV). The scale of Ti is set in a metallic crystal, and carries over to other materials less well. On such scales r²SCAN's binding energies of gases were off from measurements by -0.1 to +0.1 eV for Sn, -1.2 to -0.3 eV for Ti, -1.1 to -0.3 eV for Cr, +0.3 to +0.4 eV for Fe and +0.2 to +0.9 eV for Co (at most 0.3%), and no other element was tested. A distance between such a line and another element's has that error too, and shifts between like compounds should be surer. On the molecules by which we chose the PAW files, r²SCAN's shifts differed on average from those of all-electron PySCF, whose whole core relaxes, by 0.09 eV for Ti (3%; 3 molecules; 0.10 eV in the final-state part alone) and 0.09 eV for Cl (3%; 7 molecules; 0.03 eV in the final-state part alone). No all-electron calculation has tested the frozen core of Ir. In tests on Al, Cu or Ru, a line moved by 0.02 eV on average and 0.07 at most with the holes twice as far apart, at the same coverage (6 holes, in PBEsol); by 0.01 eV on average and 0.02 at most with a finer k-mesh (6 holes, in PBEsol); by 0.04 eV on average and 0.14 at most with a cutoff of 600 eV and exact projectors (6 holes, in r²SCAN). At the top of a tall species the holes' distance moved one by 0.11 eV. No thicker slab of a metal was tested. No shift of a surface species from a free molecule was checked against measurements, and such a one also has the error of the face's vacuum level. The lines are for this coverage, and include the field of the species in the other cells. In three PBEsol tests outside metals, a quarter of the coverage moved a line by 0.14 to 0.37 eV, or 14 to 27% of the species' change to the vacuum level. A line also depends on its structure: bonds 0.02 Å shorter moved one molecule's Hf 4f by 0.22 eV.", "substrate": {"about": "Its own lines are of a hole in a supercell of 64 atoms of the bulk crystal, at the slab's calculated lattice. The scales' crystals have lattices of their own, so even a pure metal's line can differ a little from the one that sets its scale.", "binding_energy_eV": {"Ir 4f7/2": {"r²SCAN": 60.81, "RPBE": 60.81, "PBEsol": 60.81}}, "clean_face's_work_function_eV": {"r²SCAN": 5.56, "RPBE": 5.35, "PBEsol": 5.64}, "work_function_with_the_species_in_r²SCAN_eV": 5.39}, "lines": [{"line": "Ti 2p3/2", "atom": "Ti1", "which_is": "Ti in Cl3Ti, bonded to 3 Cl, and to 3 Ir of the surface", "atoms_like_it_with_itself": 1, "bond_lengths_ang": {"Cl": [2.2, 2.29, 2.3], "surface Ir": [2.36, 2.89, 2.94]}, "height_over_the_clean_face's_outermost_heavy_atom_ang": 2.2, "doubt": "So cases with and without spin compare poorly.", "binding_energy_eV": {"RPBE": 455.09, "PBEsol": 455.06}, "shifts": [{"from": "free TiCl4's Ti bonded to 4 Cl", "eV": {"RPBE": -4.16, "PBEsol": -3.85}, "initial-state_part_in_r²SCAN_eV": -0.82, "final-state_part_in_r²SCAN_eV": -3.38}], "in_r²SCAN": {"bader_charge_without_and_with_the_hole_e": [1.77, 1.42], "species'_gain_of_bader_electrons_with_the_hole": 1.19, "correction_for_the_hole's_images_already_included_eV": 0.0}}, {"line": "Cl 2p3/2", "atom": "Cl2", "which_is": "Cl, bonded to 3 Ir of the surface", "atoms_like_it_with_itself": 1, "bond_lengths_ang": {"surface Ir": [2.45, 2.5, 2.52]}, "height_over_the_clean_face's_outermost_heavy_atom_ang": 1.9, "binding_energy_eV": {"r²SCAN": 198.73, "RPBE": 198.82, "PBEsol": 198.88}, "shifts": [{"from": "free TiCl4's Cl bonded to Ti", "eV": {"r²SCAN": -1.73, "RPBE": -1.74, "PBEsol": -1.51}, "initial-state_part_in_r²SCAN_eV": 1.38, "final-state_part_in_r²SCAN_eV": -3.11}], "in_r²SCAN": {"bader_charge_without_and_with_the_hole_e": [-0.35, 0.02], "species'_gain_of_bader_electrons_with_the_hole": 0.68, "correction_for_the_hole's_images_already_included_eV": 0.0}}, {"line": "Cl 2p3/2", "atom": "Cl3", "which_is": "Cl in Cl3Ti, bonded to Ti, and to Ir of the surface", "atoms_like_it_with_itself": 2, "bond_lengths_ang": {"Ti": [2.3], "surface Ir": [2.47]}, "height_over_the_clean_face's_outermost_heavy_atom_ang": 2.6, "binding_energy_eV": {"r²SCAN": 198.59, "RPBE": 198.62, "PBEsol": 198.65}, "shifts": [{"from": "free TiCl4's Cl bonded to Ti", "eV": {"r²SCAN": -1.87, "RPBE": -1.94, "PBEsol": -1.73}, "initial-state_part_in_r²SCAN_eV": 0.77, "final-state_part_in_r²SCAN_eV": -2.64}], "in_r²SCAN": {"bader_charge_without_and_with_the_hole_e": [-0.49, -0.01], "species'_gain_of_bader_electrons_with_the_hole": 0.66, "correction_for_the_hole's_images_already_included_eV": -0.01}}, {"line": "Cl 2p3/2", "atom": "Cl4", "which_is": "Cl in Cl3Ti, bonded to Ti", "atoms_like_it_with_itself": 1, "bond_lengths_ang": {"Ti": [2.2]}, "height_over_the_clean_face's_outermost_heavy_atom_ang": 3.8, "binding_energy_eV": {"r²SCAN": 198.11, "RPBE": 198.15, "PBEsol": 198.14}, "shifts": [{"from": "free TiCl4's Cl bonded to Ti", "eV": {"r²SCAN": -2.35, "RPBE": -2.41, "PBEsol": -2.24}, "initial-state_part_in_r²SCAN_eV": -0.33, "final-state_part_in_r²SCAN_eV": -2.02}], "in_r²SCAN": {"bader_charge_without_and_with_the_hole_e": [-0.56, 0.04], "species'_gain_of_bader_electrons_with_the_hole": 0.68, "correction_for_the_hole's_images_already_included_eV": -0.09}}, {"line": "Ir 4f7/2", "atom": "Ir5", "which_is": "surface Ir bonded to 9 Ir, and to Cl and Ti of the species", "atoms_like_it_with_itself": 2, "bond_lengths_ang": {"Ir": "2.70 to 2.82", "species Cl": [2.5], "species Ti": [2.94]}, "height_over_the_clean_face's_outermost_heavy_atom_ang": 0.1, "binding_energy_eV": {"r²SCAN": 60.45, "RPBE": 60.46, "PBEsol": 60.47}, "shifts": [{"from": "the substrate's own line", "eV": {"r²SCAN": -0.36, "RPBE": -0.35, "PBEsol": -0.34}, "initial-state_part_in_r²SCAN_eV": -0.37, "final-state_part_in_r²SCAN_eV": 0.01}], "in_r²SCAN": {"bader_charge_without_and_with_the_hole_e": [-0.02, -0.17], "range_of_the_like_atoms'_initial-state_shifts_from_this_one_eV": [0.0, 0.08], "correction_for_the_hole's_images_already_included_eV": 0.0}}, {"line": "Ir 4f7/2", "atom": "Ir6", "which_is": "surface Ir bonded to 9 Ir, and to Ti of the species", "atoms_like_it_with_itself": 1, "bond_lengths_ang": {"Ir": "2.64 to 2.80", "species Ti": [2.36]}, "height_over_the_clean_face's_outermost_heavy_atom_ang": 0.1, "binding_energy_eV": {"r²SCAN": 60.56, "RPBE": 60.55, "PBEsol": 60.54}, "shifts": [{"from": "the substrate's own line", "eV": {"r²SCAN": -0.25, "RPBE": -0.26, "PBEsol": -0.27}, "initial-state_part_in_r²SCAN_eV": -0.46, "final-state_part_in_r²SCAN_eV": 0.21}], "in_r²SCAN": {"bader_charge_without_and_with_the_hole_e": [-0.38, -0.5], "correction_for_the_hole's_images_already_included_eV": 0.0}}, {"line": "Ir 4f7/2", "atom": "Ir7", "which_is": "surface Ir bonded to 9 Ir, and to Cl of the species", "atoms_like_it_with_itself": 3, "bond_lengths_ang": {"Ir": "2.63 to 2.80", "species Cl": [2.52]}, "height_over_the_clean_face's_outermost_heavy_atom_ang": 0.0, "binding_energy_eV": {"r²SCAN": 60.43, "RPBE": 60.44, "PBEsol": 60.45}, "shifts": [{"from": "the substrate's own line", "eV": {"r²SCAN": -0.38, "RPBE": -0.37, "PBEsol": -0.35}, "initial-state_part_in_r²SCAN_eV": -0.37, "final-state_part_in_r²SCAN_eV": -0.01}], "in_r²SCAN": {"bader_charge_without_and_with_the_hole_e": [0.05, -0.11], "range_of_the_like_atoms'_initial-state_shifts_from_this_one_eV": [-0.04, 0.06], "correction_for_the_hole's_images_already_included_eV": 0.0}}], "agreement_of_the_functionals": {"shifts_whose_sign_they_agree_on": 7, "shifts_whose_sign_they_disagree_on": 0, "their_mean_span": "0.15 eV, or 9% of the shifts' mean size"}, "clean_face's_top_atoms'_binding_energies_in_r²SCAN_eV": ["Ir bonded to 9 Ir, 0.0 Å deep: 60.34", "Ir bonded to 12 Ir, 2.2 Å deep: 60.96"], "structure": {"about": "In Å, with z along the outward normal. The atoms with lines are numbered, and the rest of the species and the slab's nearest atoms follow.", "cell_ang": [[10.844, 0.0, 0.0], [-5.422, 9.391, 0.0], [0.0, 0.0, 21.0]], "atoms": ["Ti1 0.00 0.00 0.00", "Cl2 1.41 -4.62 -0.30", "Cl3 -1.70 -1.51 0.34", "Cl4 -0.12 1.56 1.54", "Ir5 1.46 -1.42 -2.12", "Ir6 0.06 0.98 -2.14", "Ir7 2.82 -3.76 -2.20", "Cl 1.84 -1.32 0.34", "Ir 1.41 -6.17 -2.19", "Ir -1.35 -1.44 -2.10", "Ir 0.02 -3.78 -2.20", "Ir 4.10 -3.00 -4.37", "Ir -1.26 3.26 -2.23", "Ir 1.41 3.28 -2.22", "Ir 5.49 -3.77 -2.22", "Ir 2.77 -5.34 -4.40", "Ir 4.16 -1.42 -2.23", "Ir 1.41 -2.97 -4.37", "Ir 2.76 -0.64 -4.39", "Ir 2.79 0.95 -2.23", "Ir 0.06 -0.64 -4.34", "Ir -2.67 0.94 -2.23", "Ir -1.30 1.70 -4.41", "Ir 1.41 1.70 -4.41", "Ir 6.81 -1.43 -2.24", "Ir 8.17 -3.79 -2.23"]}, "run_times": ["the ground state of a slab in VASP, in PBEsol and then RPBE and then r²SCAN (69 atoms): 1,795 s on 16 vCPUs (Intel Xeon).", "a core hole of a slab in VASP, in PBEsol and then RPBE and then r²SCAN, 7 runs (69 atoms): 1,700 to 3,622 s each on 16 vCPUs (AMD EPYC, Intel Xeon)."]}